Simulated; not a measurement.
{"formula": "AgZnGa2", "space_group": "Pmna", "property": "electric field gradients and quadrupole couplings", "method": {"name": "r²SCAN", "program": "dft", "known_error": "In our tests on 74 crystals, 83 quadrupole couplings of various elements lay typically 10% from the measured ones, and within 25% four times in five, though small ones can be far off."}, "notes": ["The gradients are for atoms at rest. Vzz is the tensor's principal value of largest size. A coupling is the size of eQVzz/h, for the isotope's tabulated quadrupole moment Q (Stone, IAEA, INDC(NDS)-0833, 2021)."], "caution": "Some of these results are doubtful; see the notes after them.", "structure": {"cell": {"a": 9.06, "b": 4.586, "c": 3.292}, "sites": [["Ag", "2a", 0, 0, 0], ["Zn", "2c", 0.5, 0.5, 0], ["Ga", "4g", 0.25, 0.2544, 0.25]], "relaxed_in": "r²SCAN", "starting_structure": "a calculated one from the Alexandria database"}, "values": {"sites": {"Ag": {"Vzz_1e21_V_per_m2": 7.4, "asymmetry": 0.3}, "Zn": {"Vzz_1e21_V_per_m2": 5.2, "asymmetry": 0.14, "isotope": "67Zn", "quadrupole_coupling_size_MHz": 15.3, "highest_NQR_line_MHz": 4.59}, "Ga": {"Vzz_1e21_V_per_m2": 6.44, "asymmetry": 0.35, "Vzz_axis": "at 67° to its shortest bond (to Zn)", "isotope": "69Ga", "quadrupole_coupling_size_MHz": 26.6, "highest_NQR_line_MHz": 13.6}}}, "ground_state": {"method": "r²SCAN", "program": "dft", "energy_above_hull_meV_per_atom": 106, "magnetic_order": "none"}, "notes_on_the_results": {"notes": ["By Löwdin's projections, Ga's p orbital along the axis of Vzz holds 0.63 electrons, and the two across it 0.88 each on average. These counts move charge from anions to cations, so they compare only between sites with like neighbours, and to about 0.03 electron. In our tests such counts followed large changes of a gradient, but not always those of about 10%.", "At Ag and Zn, a coarser mesh of k-points may change the gradient by up to a quarter, or by 0.04 × 10²¹ V/m² where it is small."]}, "run_times": {"this_property": ["r²SCAN single point with electric field gradients, 2 runs (8 atoms): 13 s (1,300 k-points) and 24 s (2,808 k-points) on 16 vCPUs (AMD EPYC).", "r²SCAN single point (8 atoms, 640 k-points): 42 s on 4 vCPUs (Intel Xeon).", "Together these used 13 vCPU-minutes."]}}